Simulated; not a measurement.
{"material": "amorphous Al₇₆Si₂₄ oxynitride with 37% N", "nominal_atomic_percent": {"Al": 32.11, "N": 21.37, "O": 36.39, "Si": 10.14}, "how_its_cells_were_made": "The learned potential PET-MAD-S 1.6 cooled 6 melts of about 99 atoms (starting temperature 3800 to 4400 K) at 85 to 96 K/ps, with its pressure corrected to DFT's, to 45% of their starting temperature, and then to 300 K in a few ps. VASP, in r²SCAN+rVV10 without spin, then relaxed each glass's atoms and volume at 0 K. Springs kept the hot anions from pairing. So fast a quench leaves more disorder than a real glass has, and the composition may really crystallise or unmix.", "cell": "Number 1 of 6. One cell's values scatter about the glass's.", "atoms_in_the_cell": {"Al": 31, "N": 21, "O": 35, "Si": 10}, "structure": {"method": "A learned potential's quench, last relaxed in r²SCAN+rVV10 by our DFT code.", "cubic_cell_side_angstrom": 10.152, "positions_angstrom": {"Al": [[1.43, 2.97, 0.91], [4.05, 5.6, 6.92], [8.34, 3.27, 5.61], [8.13, 9.43, 0.35], [6.51, 1.44, 6.22], [1.54, 7.14, 2.57], [2.97, 4.63, 4.22], [9.24, 4.78, 0.09], [0.16, 4.77, 3.06], [3.27, 1.14, 1.85], [1.05, 9.73, 4.03], [3.74, 8.89, 3.87], [0.7, 2.19, 4.97], [6.79, 6.81, 9.98], [3.78, 6.17, 0.17], [6.43, 2.16, 3.68], [9.21, 8.03, 5.69], [1.47, 5.31, 8.68], [8.14, 6.75, 2.34], [10.11, 0.43, 7.08], [6.32, 8.67, 2.93], [7.17, 5.88, 7.07], [3.99, 8.65, 0.76], [5.25, 0.98, 9.17], [0.0, 5.04, 5.96], [8.68, 0.47, 3.44], [7.72, 2.07, 8.73], [9.62, 7.78, 8.87], [5.99, 5.14, 4.2], [7.54, 9.18, 7.71], [0.44, 2.93, 8.15]], "N": [[1.65, 1.04, 0.72], [2.73, 9.09, 9.39], [0.2, 6.71, 5.45], [3.14, 0.49, 3.56], [2.82, 5.74, 5.63], [4.6, 0.32, 0.82], [3.06, 6.28, 8.59], [4.53, 4.62, 3.29], [6.85, 6.88, 3.7], [10.13, 6.11, 9.33], [5.71, 2.51, 2.02], [7.49, 7.75, 6.4], [7.79, 8.1, 9.16], [6.8, 0.34, 2.88], [5.25, 8.75, 5.01], [4.63, 4.59, 0.36], [7.03, 0.73, 10.1], [5.95, 0.14, 7.4], [2.14, 8.08, 4.17], [9.96, 3.82, 4.57], [5.68, 5.9, 5.92]], "O": [[2.77, 7.15, 1.23], [5.12, 7.38, 0.08], [6.5, 5.44, 8.71], [1.97, 8.06, 6.9], [4.65, 8.43, 2.45], [9.69, 8.78, 7.29], [1.83, 5.31, 3.04], [0.21, 1.22, 3.51], [9.05, 3.23, 9.19], [3.03, 2.94, 1.78], [7.81, 5.68, 0.9], [9.85, 6.47, 2.56], [0.0, 3.91, 1.48], [8.47, 4.9, 6.5], [4.46, 4.12, 7.71], [8.46, 0.6, 7.88], [9.29, 9.15, 4.31], [3.56, 0.33, 6.17], [1.05, 1.14, 8.34], [9.86, 2.28, 6.58], [3.6, 1.47, 8.78], [1.55, 3.66, 9.48], [2.56, 2.75, 4.92], [4.42, 8.16, 7.45], [10.0, 9.15, 9.99], [1.06, 8.99, 2.22], [7.81, 1.49, 4.88], [5.18, 1.86, 5.01], [6.04, 2.71, 9.2], [7.24, 2.76, 7.03], [0.97, 4.39, 7.26], [7.08, 3.76, 4.29], [1.01, 0.42, 5.64], [9.12, 0.28, 1.62], [7.49, 8.22, 1.59]], "Si": [[2.34, 0.61, 9.24], [1.83, 7.1, 5.54], [6.27, 7.39, 5.26], [0.46, 9.98, 1.11], [5.35, 4.16, 9.02], [4.77, 9.44, 6.52], [6.12, 0.97, 1.4], [4.57, 3.76, 1.85], [3.56, 1.41, 4.92], [2.94, 7.95, 8.17]]}}, "density": {"method": "The volume that VASP's r²SCAN+rVV10 gave after the learned potential's quench.", "known_error": "It was 4% from the measured density (root mean square) in 45 oxide glasses and dense films.", "g_per_cm3": 3.13}, "thermal_conductivity": {"method": "Calculated by the harmonic theory of Allen and Feldman, in r²SCAN+rVV10 without spin, by our plane-wave PAW DFT code. That relaxed the cell's atoms again at its volume, to 0.003 eV/Å, and found its force constants by perturbation theory, at 500 eV and Γ. They were interpolated to 4×4×4 wavevectors, with the long-ranged forces of the Born charges. A mode's diffusivity sums its couplings to the others by the heat flux, and we gave that sum's delta function a Gaussian's standard deviation of 1.7 meV, which is four spacings of the lower half of the modes. The modes have Bose–Einstein statistics, and the structure is frozen at every temperature. Anharmonicity, the long free paths of sound waves, any electrons' heat and a film's interfaces are left out.", "known_error": "It usually reads low, and it failed its check on films. For about 55 bulk oxide glasses at room temperature, it gave a median 0.8 of the measured value, and 0.65 to 1.1 for eight in ten. About a quarter of those were measured as diffusivities, which we multiplied by our own heat capacities. For 19 oxide and nitride films the median was 0.8 too, but that range was 0.5 to 1.6, and it predicted the changes between one laboratory's films no better than assuming none. In–Zn and In–Ga–Zn oxides read 0.45 to 0.75, and no oxide of Hf or Zr could be checked. Other temperatures are nearly unchecked, and the cold values can be much lower still, as Si₃N₄'s was at 100 K.", "cautions": ["Some of these results are doubtful; see the notes after them."], "at_300_k_w_per_m_k": 1.53, "along_x_y_and_z_at_300_k_w_per_m_k": [1.55, 1.53, 1.51], "by_temperature_w_per_m_k": {"100 K": 0.57, "150 K": 0.918, "200 K": 1.19, "250 K": 1.38, "300 K": 1.53, "400 K": 1.72, "500 K": 1.83, "600 K": 1.9}, "notes_on_the_results": {"cautions": ["In this cell, halving or doubling the Gaussian changes the value at 100 K by 19%."]}}, "dielectric_response": {"method": "Perturbation theory in r²SCAN+rVV10 by our DFT code, on a shifted 2×2×2 mesh, with the ions' part from the harmonic modes at Γ. One soft mode can dominate that part in a cell.", "known_error": "These weren't themselves checked against measurements. In 356 oxide cells both constants were a median 2% above those of a method in VASP, whose static constant erred by about 25% against measured oxides. That one was 1.6 to 1.8 times too high for five of nine films with much La or Zr, and only 0.4 to 0.6 of the four highest measured constants, those of Nb₂O₅, SrTa₂O₆, LaLuO₃ and a bismuth borate.", "electronic_dielectric_constant": 3.31, "static_dielectric_constant": 8.16, "mean_born_charges_e": {"Al": 2.75, "N": -2.28, "O": -1.96, "Si": 3.12}}, "run_times": ["r²SCAN+rVV10 relaxation, perturbation theory with a field and Allen–Feldman sums in our DFT code (97 atoms): 201 s on 16 vCPUs (AMD EPYC)."]}